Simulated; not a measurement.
{"formula": "EuRhF6", "space_group": "Fm-3m", "property": "Mössbauer parameters", "of": {"nucleus": "151Eu"}, "method": {"name": "r²SCAN", "program": "dft", "known_error": "In our tests its isomer shifts missed 26 measured ones by 1.3 mm/s on average, of a range of 14."}, "notes": ["The parameters are for atoms at rest. Velocities are for the γ ray of 21.54 keV. The coupling is eQVzz, for the ground level's tabulated quadrupole moment Q of +903 mb (Stone, IAEA, INDC(NDS)-0833, 2021).", "The isomer shift is against EuF₃, from the density at the nucleus by a straight line that is fitted to the measured shifts of 26 sites. It spreads the shifts of Eu(II) about half as widely again as they are measured. For Eu(III) it has held only in oxides and a fluoride. Beside Cl and Br, r²SCAN left that ion partly divalent, and its shift 4 mm/s too low. We haven't compared this nucleus's calculated couplings with measured ones.", "Spin–orbit coupling is left out, which can move the gradients at and beside Eu. In our tests it moved some heavy elements' by next to nothing, and Bi's in Bi₂Se₃ by over half.", "The gradients are those of the magnetic state, whose order, uneven filling of the orbitals or slight distortion can give a site a gradient or an asymmetry that the structure's symmetry forbids.", "The remaining notes are on the crystal's structure and ground state.", "r²SCAN puts Eu's filled 4f levels too high, which narrows the gap of a compound of divalent Eu or closes it, and its volume can be 5% too small. It also binds trivalent Eu too weakly, by about 0.6 eV for each Eu atom beyond its usual error, in our test against measurement.", "Beside the open 4f shell of trivalent Ce, Eu or Yb, the gap in r²SCAN usually opens at the 4f levels, and was 4 to 8 times too narrow in our tests on five oxides.", "r²SCAN can choose the wrong magnetic order, or give one to a crystal that really has none."], "caution": "The crystal's structure or ground state is in some doubt; see the notes after the results.", "structure": {"cell": {"a": 8.407}, "sites": [["Eu", "4a", 0, 0, 0], ["Rh", "4b", 0.5, 0.5, 0.5], ["F", "24e", 0.2669, 0, 0]], "relaxed_in": "r²SCAN", "starting_structure": "a calculated one from the Alexandria database"}, "values": {"sites": {"Eu": {"isomer_shift_mm_per_s": -1.1, "quadrupole_coupling_mm_per_s": null}}}, "ground_state": {"method": "r²SCAN", "program": "dft", "energy_above_hull_meV_per_atom": 77, "magnetic_order": "ferromagnetic"}, "notes_on_the_results": {"notes": ["At Eu the calculation gives a quadrupole coupling eQVzz of −2.02 mm/s, from Vzz = −1.61 along ⟨111⟩ and η = 0, with Vzz in 10²¹ V/m².", "No quadrupole coupling is given as a value, since the f shell isn't half full, and this calculation can't be relied on for which of its orbitals are filled.", "No hyperfine field is given, since in our tests at Eu and Gd its contact part was 3 to 8 times the whole measured field.", "The structure's symmetry would allow no gradient at Eu, but the calculated crystal lies slightly off that symmetry, by too little to be shown.", "The remaining notes are on the crystal's structure and ground state.", "Another structure of this formula, one built by analogy with a form of CaRhF₆, in space group R-3, lies 19 meV per atom below the crystal.", "Its Eu has a moment of about 6 μB, which marks it as trivalent, or nearly so. The real trivalent ion has no moment in its ground state, since its orbital moment, which is left out here, cancels its spin. r²SCAN also puts its one empty majority-spin 4f level at or just above the Fermi level, which closes any real gap or makes it far too narrow.", "A distortion to a lower symmetry strains the crystal by up to 0.5%, which is averaged out in the structure that is given."]}, "run_times": {"this_property": ["r²SCAN single point with electric field gradients (8 atoms, 7×7×7 k-mesh, spin-polarised): 48 s on 4 vCPUs (Intel Xeon)."]}}